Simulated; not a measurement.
{"formula": "Cr2TiTe4", "space_group": "C2/m", "property": "surface energy and work function", "of": {"face": "(2 0 -1)", "termination": "Te, with Cr at 0.34 Å beneath it as cut"}, "method": {"name": "r²SCAN+rVV10 on a slab", "program": "dft", "known_error": "In our r²SCAN tests on four faces of Fe and Ni, work functions were 0.25 to 1.0 eV too low, and Fe's mean surface energy matched measurement; other magnets' are untested."}, "notes": ["The slab was started in the crystal's magnetic order, and no other was tried at the face.", "The surface stress is rough: in our test on one face of a metal, it went from 0.8 to 1.9 N/m with the mesh and the thickness.", "The moments are sizes, for each element's outermost atoms, however deep those lie. Each is within a sphere whose radius is about 0.4 of its atom's shortest bond, so a change in that bond at the face changes the value by that alone.", "The cut breaks 7.0 Cr–Te (2.80 Å) bonds per nm², for the two new faces together.", "The slab is bare and stoichiometric. A learned potential (PET-OMat) chose its cut and starting positions, from which r²SCAN+rVV10 relaxed it. A reconstruction may have been missed, and no other thickness was tried.", "The values leave out spin–orbit coupling.", "The remaining notes are on the crystal's structure and ground state.", "r²SCAN+rVV10 can give a metal moments that are too large, or that the real one lacks, and can choose the wrong order."], "values": {"surface_energy_J_per_m2": 0.44, "work_function_eV": 4.7, "tensile_surface_stress_averaged_over_directions_N_per_m": 0.8, "outer_atoms_move_out_from_slab_middle_A": {"Te": 0.05}, "moment_within_spheres_of_topmost_atoms_μB": {"Cr": 3.49, "Ti": 1.1}, "their_moment_within_spheres_in_the_crystal_μB": {"Cr": 3.38, "Ti": 1.17}}, "structure": {"cell": {"a": 14.369, "b": 3.937, "c": 7.02, "beta": 118.48}, "sites": [["Cr", "4i", 0.2594, 0, 0.2761], ["Ti", "2a", 0, 0, 0], ["Te", "4i", 0.1235, 0, 0.45], ["Te", "4i", 0.3667, 0, 0.0315]], "relaxed_in": "r²SCAN+rVV10", "starting_structure": "a calculated one from the Materials Project", "slab": {"atoms": 14, "thickness_A": 12.2, "surface_cell": {"a": 3.94, "b": 7.53, "gamma": 74.8}}}, "ground_state": {"method": "r²SCAN+rVV10", "program": "dft", "energy_above_hull_meV_per_atom": 0, "magnetic_order": "ferromagnetic"}, "notes_on_the_results": {"notes": ["The remaining notes are on the crystal's structure and ground state.", "An estimate puts this formula's other structure higher. It rests on a stored DFT result in the DFT code's r²SCAN, shifted by a fit to the scale of the DFT code's r²SCAN+rVV10. Only the shift depends on a structure that a learned potential relaxed."]}, "run_times": {"this_property": ["The learned potential PET-OMat, first guess at the structure, which DFT may not use (7 atoms): 8 s on 4 vCPUs (Intel Xeon).", "The learned potential PET-OMat, screening and relaxations of candidate slabs, 3 runs (at most 96 atoms): from 35 s (1 face) to 3.4 min (15 faces) on 16 vCPUs, summing to 4.6 min.", "r²SCAN+rVV10 relaxation in a fixed cell, 5 runs (spin-polarised, cell with vacuum): from 38 s (14 atoms, 50 k-points, 4 steps) to 3.3 min (28 atoms, 25 k-points, 5 steps) on 16 vCPUs (AMD EPYC), summing to 9.6 min.", "r²SCAN+rVV10 single point, 10 runs (spin-polarised): from 62 s (14 atoms, 112 k-points, cell with vacuum) to 3.2 min (28 atoms, 56 k-points, cell with vacuum) on 16 vCPUs (AMD EPYC), summing to 17 min.", "r²SCAN+rVV10 single point with band energies (28 atoms, 56 k-points, bands at 16 k-points, spin-polarised, cell with vacuum): 2.0 min on 16 vCPUs (AMD EPYC).", "Together these used 8.8 vCPU-hours.", "These runs were for 5 cuts of its faces together."]}}